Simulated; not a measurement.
{"formula": "CsZr2(AsO4)3", "space_group": "R-3c", "property": "phonon spectrum", "method": {"name": "harmonic phonons by finite displacements in r²SCAN", "program": "The DFT code for the forces and phonopy 4.13 for the interpolation, with our own scripts for the force constants and sums", "known_error": "In our tests of r²SCAN on insulators without moments, the highest optical frequency at Γ, without any longitudinal shift, was typically 1.3% from the measured one (91 crystals) and the entropy at 298 K 1.2% (62), with nine in ten within about 6 and 4%, but one soft polar mode was 30% too low."}, "notes": ["The force constants are from frozen waves at 4 distinct wavevectors, on a superlattice that is at least 17 Å across.", "The LO–TO splitting is from Born charges and ε∞ found by perturbation theory with r²SCAN.", "The sums over the modes are given whether or not the crystal survives to each temperature, and leave out anharmonicity and thermal expansion.", "An instability between the calculated wavevectors could be missed, as could a weak one to a uniform strain.", "The Debye temperature is that of a Debye spectrum with the same mean frequency, and can lie far from the usual one, which rests on the sound waves.", "The dispersion's lines are in the reciprocal axes of the conventional cell, and run from Γ up to the wave that doubles the primitive cell. A point with * is interpolated, which is least sure for the lowest branches, and can make a real mode imaginary. At ζ = 0 the longitudinal modes have their shift for that direction. Only the lowest and the highest modes are listed, and … stands for the rest.", "Wavevectors q are in the reciprocal axes of the conventional cell.", "The remaining notes are on the crystal's structure and ground state.", "The gap in r²SCAN is typically 20 to 30% too narrow, by our tests."], "values": {"has_imaginary_modes": false, "highest_frequency_cm-1": 1005, "optical_frequencies_at_gamma_cm-1": [37, 37, 43, 45, 45, 72, 72, 85, 99, 102, 102, 108, 108, 110, 113, 114, 114, 126, 126, 129, 132, 132, 140, 140, 146, 152, 152, 167, 187, 187, 192, 192, 221, 222, 222, 224, 226, 232, 232, 239, 239, 244, 250, 254, 254, 277, 277, 280, 280, 280, 286, 286, 306, 306, 316, 340, 349, 349, 349, 357, 357, 362, 362, 369, 369, 371, 378, 378, 378, 383, 384, 399, 414, 414, 422, 454, 467, 467, 477, 477, 495, 807, 807, 811, 815, 815, 824, 824, 825, 827, 827, 833, 844, 844, 844, 844, 930, 931, 931, 933, 933, 967, 992, 996, 1005], "frequencies_at_zone_boundary_cm-1": {"q = (1/2, 0, 1/2)": [30, 30, 37, 37, 52, 52, 73, 73, 76, 76, 82, 82, 91, 91, 102, 102, 107, 107, 117, 117, 122, 122, 140, 140, 148, 148, 153, 153, 160, 160, 169, 169, 182, 182, 194, 194, 205, 205, 210, 210, 231, 231, 248, 248, 258, 258, 266, 266, 279, 279, 283, 283, 289, 289, 299, 299, 323, 323, 325, 325, 352, 352, 359, 359, 369, 369, 375, 375, 378, 378, 388, 388, 391, 391, 405, 405, 412, 412, 465, 465, 470, 470, 493, 493, 812, 812, 817, 817, 818, 818, 823, 823, 828, 828, 843, 843, 845, 845, 926, 926, 933, 933, 942, 942, 988, 988, 997, 997], "q = (0, 1/2, 1)": [31, 33, 34, 35, 52, 58, 61, 69, 74, 74, 78, 78, 82, 86, 87, 97, 101, 106, 108, 117, 120, 121, 129, 132, 134, 138, 146, 156, 162, 164, 172, 191, 191, 193, 204, 204, 210, 222, 227, 227, 228, 238, 244, 251, 251, 252, 265, 268, 269, 272, 276, 282, 289, 292, 300, 302, 303, 306, 327, 330, 351, 352, 359, 360, 361, 366, 376, 377, 382, 383, 389, 389, 393, 396, 397, 404, 408, 412, 461, 462, 472, 480, 491, 491, 807, 810, 812, 814, 816, 819, 825, 826, 829, 830, 841, 844, 844, 845, 926, 927, 930, 939, 940, 941, 983, 995, 995, 996], "q = (0, 0, 3/2)": [33, 33, 33, 33, 58, 58, 79, 79, 79, 79, 91, 91, 91, 91, 93, 93, 113, 113, 119, 119, 119, 119, 128, 128, 146, 146, 152, 152, 152, 152, 173, 173, 191, 191, 191, 191, 210, 210, 210, 210, 239, 239, 245, 245, 258, 258, 258, 258, 275, 275, 275, 275, 292, 292, 292, 292, 327, 327, 351, 351, 351, 351, 365, 365, 377, 377, 377, 377, 379, 379, 392, 392, 392, 392, 398, 398, 406, 406, 473, 473, 473, 473, 479, 479, 812, 812, 812, 812, 820, 820, 824, 824, 824, 824, 844, 844, 844, 844, 932, 932, 932, 932, 943, 943, 988, 988, 997, 997]}, "dispersion_cm-1": {"(ζ, 0, 0)": {"ζ = 0": [0, 0, 0, 37, 37, 43, 45, 49, 72, 72, 85, 99, 102, 102, 108, 108, 110, 113, 114, 114, 126, 128, "…", 957, 967, 992, 997, 1005], "ζ = 3/4*": [31, 32, 34, 37, 47, 58, 68, 69, 78, 81, 85, 85, 91, 92, 97, "…", 947, 982, 995, 996, 997], "ζ = 3/2": [31, 33, 34, 35, 52, 58, 61, 69, 74, 74, 78, 78, 82, 86, 87, "…", 941, 983, 995, 995, 996]}, "(ζ, ζ, 0)": {"ζ = 0": [0, 0, 0, 37, 37, 43, 45, 49, 72, 72, 85, 99, 102, 102, 108, 108, 110, 113, 114, 114, 126, 128, "…", 957, 967, 992, 997, 1005], "ζ = 1/3*": [31, 31, 33, 35, 46, 52, 63, 69, 76, 77, 81, 82, 87, 91, 96, "…", 941, 987, 990, 995, 998], "ζ = 1/2": [31, 33, 34, 35, 52, 58, 61, 69, 74, 74, 78, 78, 82, 86, 87, "…", 941, 983, 995, 995, 996]}, "(0, 0, ζ)": {"ζ = 0": [0, 0, 0, 37, 37, 43, 45, 45, 72, 72, 85, 100, 102, 102, 108, 108, 110, 114, 114, 114, 126, 126, 129, 132, 133, "…", 957, 967, 995, 997, 1005], "ζ = 3/4*": [31, 31, 36, 36, 46, 50, 50, 61, 79, 79, 83, 88, 94, 94, 104, 109, 109, 112, 112, 118, 124, 126, 126, "…", 951, 975, 996, 996, 1001], "ζ = 3/2": [33, 33, 33, 33, 58, 58, 79, 79, 79, 79, 91, 91, 91, 91, 93, 93, 113, 113, 119, 119, 119, 119, 128, 128, 146, 146, 152, 152, 152, 152, 173, 173, 191, 191, 191, 191, 210, 210, 210, 210, 239, 239, 245, 245, "…", 844, 844, 844, 844, 932, 932, 932, 932, 943, 943, 988, 988, 997, 997]}}, "density_of_states": {"bin_width_cm-1": 100, "percent_of_modes": [14, 18, 18, 18, 9, 0, 0, 0, 13, 9, 0]}, "mean_frequency_cm-1": 383, "mean_frequency_by_element_cm-1": {"Cs": 57, "Zr": 231, "As": 343, "O": 445}, "debye_temperature_of_the_mean_frequency_K": 734, "widest_gap_cm-1": 312, "branch_groups": [{"branches": 78, "range_cm-1": [0, 422], "kinetic_energy_percent": {"O": 60, "As": 18, "Zr": 15}}, {"branches": 6, "range_cm-1": [454, 495], "kinetic_energy_percent": {"O": 66, "As": 26}}, {"branches": 10, "range_cm-1": [807, 833], "kinetic_energy_percent": {"O": 85, "As": 15}}, {"branches": 4, "range_cm-1": [841, 845], "kinetic_energy_percent": {"O": 84, "As": 16}}, {"branches": 6, "range_cm-1": [924, 957], "kinetic_energy_percent": {"O": 97}}, {"branches": 4, "range_cm-1": [967, 1005], "kinetic_energy_percent": {"O": 88, "As": 11}}], "zero_point_energy_meV_per_atom": 71.2, "vibrational_free_energy_meV_per_atom": {"50 K": 71, "100 K": 68, "200 K": 56, "298 K": 37, "600 K": -57, "1000 K": -236}, "vibrational_entropy_J_per_K_mol_atoms": {"50 K": 2.6, "100 K": 7.1, "200 K": 15.5, "298 K": 22.2, "600 K": 36.7, "1000 K": 48.7}, "isochoric_heat_capacity_J_per_K_mol_atoms": {"50 K": 4.2, "100 K": 9.0, "200 K": 15.2, "298 K": 18.5, "600 K": 22.6, "1000 K": 24.0}, "isochoric_specific_heat_at_298_K_J_per_g_K": 0.454, "mean_on_site_force_constant_N_per_m": {"Cs": 35, "Zr": 370, "As": 808, "O": 273}, "rms_displacement_along_one_axis_at_298_K_Å": {"Cs": 0.177, "Zr": 0.072, "As": 0.077, "O": 0.123}, "rms_displacement_along_one_axis_at_0_K_Å": {"Cs": 0.053, "Zr": 0.034, "As": 0.035, "O": 0.066}, "rms_displacement_by_axis_at_298_K_Å": {"Cs": {"c": 0.09, "perpendicular to c": 0.207}, "Zr": {"c": 0.064, "perpendicular to c": 0.075}, "As": {"c": 0.072, "perpendicular to c": 0.079}, "O": {"c": 0.115, "perpendicular to c": 0.127}}}, "structure": {"cell": {"a": 8.919, "c": 25.865}, "sites": [["Cs", "6b", 0, 0, 0], ["Zr", "12c", 0, 0, 0.1513], ["As", "18e", 0.2765, 0, 0.25], ["O", "36f", 0.0314, 0.1998, 0.8966], ["O", "36f", 0.0738, 0.2135, 0.1997]], "relaxed_in": "r²SCAN", "starting_structure": "a calculated one from the Materials Cloud three-dimensional crystals database, as copied in the data set Massive Atomic Diversity"}, "ground_state": {"method": "r²SCAN", "program": "dft", "energy_above_hull_meV_per_atom": 0, "magnetic_order": "none"}, "notes_on_the_results": {"notes": ["The optical frequencies at Γ are without the shift of the longitudinal modes, which takes none above the highest.", "The zone's boundary is listed only where a wave doubles the cell. The softest mode there has 78% of its kinetic energy on Cs and 13% on O, and moves the atoms mostly perpendicular to c. Cs moves furthest."]}, "run_times": {"this_property": ["r²SCAN single point (36 atoms, 32 k-points): 17 s on 4 vCPUs (AMD EPYC).", "r²SCAN single point, 85 runs: from 12 s (36 atoms, 32 k-points) to 40 s (72 atoms, 16 k-points) on 16 vCPUs (AMD EPYC), summing to 42 min.", "r²SCAN DFPT permittivity and Born charges with their ground state (36 atoms, 16 k-points, further k-points of its own for the field's response): 26 s on 16 vCPUs (AMD EPYC).", "phonopy, phonon spectrum and thermal properties from given force constants (36 atoms): 11 s on 4 vCPUs (AMD EPYC).", "phonopy, phonon density of states from given force constants (36 atoms): 5 s on 4 vCPUs (AMD EPYC).", "phonopy, phonon dispersion from given force constants (36 atoms): 2 s on 4 vCPUs (AMD EPYC).", "Together these used 11 vCPU-hours."]}}